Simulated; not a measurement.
{"formula": "Fe2Rh3Pd3", "space_group": "Pmmm", "property": "orbital make-up of the electronic states", "method": {"name": "r²SCAN, with Löwdin's projections of the states", "program": "our DFT code", "known_error": "In our tests on 61 crystals, our DFT code and VASP agreed within 0.05 eV on a centre and 1 point on a share nine times in ten, but another choice of orbitals often changes a share by 10 to 60% of itself, and typically moves a centre by 0.1 eV, or by 0.3 for an early metal's d and 0.7 for a metal's p."}, "notes": ["Our DFT code projects the states on free atoms' orbitals, made orthogonal by Löwdin's method, and our own script averages over energy, so counts and shares are approximate.", "A shell's centre is the mean energy of the middle 80% of its filled states, over all its element's atoms, and its marks are the means around their 10% and 90% points. Its count includes its share of the bonds, so a formally empty shell has one too.", "Energies are from the Fermi level, and states are counted down to −12 eV. A shell may have gaps between its marks, so its centre is a mean and needn't be a level. Weight in a distant band can pull a mark far out, and the centre too.", "Densities of states are of both spins, and are converged to about 5%, except beside narrow peaks and in dips. Those at the Fermi level are averaged over about 0.1 eV, so beside a steep edge they take in its tail.", "The rest of the states lies in shells that aren't named, such as most elements' outer s, or in no orbital, as between the atoms. Most metals' empty p shells aren't projected on, so their neighbours' counts and shares take in part of that weight.", "The remaining notes are on the crystal's structure and ground state.", "r²SCAN puts the magnetic metals Cr, Fe and Co too low in energy beside many of their compounds, so one that has been made can seem unstable, most of all where that element is among its competing phases.", "r²SCAN can give a metal moments that are too large, or that the real one lacks, and can choose the wrong order."], "caution": "The crystal's structure or ground state is in some doubt; see the notes after the results.", "structure": {"cell": {"a": 3.814, "b": 3.861, "c": 7.574}, "sites": [["Fe", "2q", 0, 0, 0.2465], ["Rh", "1b", 0.5, 0, 0], ["Rh", "1d", 0.5, 0, 0.5], ["Rh", "1e", 0, 0.5, 0], ["Pd", "1g", 0, 0.5, 0.5], ["Pd", "2t", 0.5, 0.5, 0.2497]], "relaxed_in": "r²SCAN", "starting_structure": "a calculated one from the Alexandria database"}, "values": {"filled_shells": {"Fe 3d": {"electrons_per_atom": 6.4, "centre_eV": -3.67, "lower_mark_eV": -5.4, "upper_mark_eV": -1.0}, "Rh 4d": {"electrons_per_atom": 8.3, "centre_eV": -2.5, "lower_mark_eV": -5.1, "upper_mark_eV": -0.6}, "Pd 4d": {"electrons_per_atom": 9.2, "centre_eV": -3.34, "lower_mark_eV": -5.3, "upper_mark_eV": -1.1}}, "states_at_the_fermi_level_per_eV_per_atom": 0.77, "mean_states_per_eV_per_atom_in_ranges_from_the_fermi_level": {"−1.5 to 0 eV": 1.32, "−0.3 to 0 eV": 0.88, "0 to 0.3 eV": 0.63, "0 to 1.5 eV": 0.9}, "shares_at_the_fermi_level_percent": {"Rh 4d": 50, "Pd 4d": 28, "Fe 3d": 10, "the rest": 11}, "states_at_the_fermi_level_per_eV_per_atom_of_its_element": {"Fe 3d": 0.32, "Rh 4d": 1.03, "Pd 4d": 0.58}}, "ground_state": {"method": "r²SCAN", "program": "our DFT code", "energy_above_hull_meV_per_atom": 59, "magnetic_order": "ferromagnetic"}, "notes_on_the_results": {"notes": ["Within 1.5 eV of the Fermi level the density of states, per eV and atom and averaged over about 0.1 eV, is highest (1.72) at −1.05 eV. Within 1.5 eV of the Fermi level it is lowest (0.55) at +0.30 eV.", "The remaining notes are on the crystal's structure and ground state.", "The ground state leaves out spin–orbit coupling, which is strong on Rh, and can change or remove the moments, and with them the order and any gap."]}, "run_times": {"this_property": ["Our DFT code, r²SCAN single point with density of states (8 atoms, 405 k-points, 2,601-point k-mesh for the density of states, spin-polarised): 49 s on 16 vCPUs (AMD EPYC)."]}}